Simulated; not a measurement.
{"formula": "TiAl", "space_group": "P4/mmm", "property": "the elastic constants, and the bulk, shear and Young's moduli, in HSE06", "method": {"name": "small strains in HSE06, starting from the crystal as relaxed in HSE06", "program": "dft", "run_in": "HSE06", "as_run": ["There are no reliable elastic constants in HSE06. A cell's moments in r²SCAN differ between the two k-meshes, so it can't correct for the coarse k-mesh."], "in_general": "The crystal is relaxed in HSE06, with D3 dispersion if its ground state is in HSE06+D3 or has layers, chains or molecules, and strained slightly along each independent direction, in its magnetic order. Each cell's atoms are relaxed on a coarse k-mesh, and r²SCAN's change of stress on a fine one corrects for that, except in magnetic, correlated or nearly gapless insulators. The moduli are Hill's means at 0 K. The DFT code relaxes the crystal and each strained cell's atoms, and gives the stresses. Our own scripts combine them and fit the constants."}, "caution": "Some of these results are doubtful; see the notes after them.", "values": {"bulk_modulus_in_HSE06_in_GPa": null, "shear_modulus_in_HSE06_in_GPa": null, "Young's_modulus_in_HSE06_in_GPa": null}, "structure": {"cell": {"a": 2.813, "c": 4.115}, "sites": [["Ti", "1a", 0, 0, 0], ["Al", "1d", 0.5, 0.5, 0.5]], "relaxed_in": "HSE06", "starting_structure": "a calculated one from the Materials Project"}, "notes_on_the_results": {"notes": ["There are no reliable elastic constants in HSE06. A cell's moments in r²SCAN differ between the two k-meshes, so it can't correct for the coarse k-mesh.", "A linear fit to the stresses all the same gives, in GPa, C₁₁ = 211, C₁₂ = 53.6, C₁₃ = 69.2, C₃₃ = 194, C₄₄ = 118, C₆₆ = 63.1 (atoms relaxed under strains of about 2%, x along a and y in the plane of a and b). Hill's mean of those gives a bulk modulus of 111 GPa and a shear modulus of 84.8 GPa. These numbers may be far off, and don't count as results."]}, "run_times": {"this_calculation": ["r²SCAN relaxation in a fixed cell for the elastic constants, 10 runs (4 atoms, 19×19×19 k-mesh, spin-polarised, 1 step): 13 to 73 s each on 16 vCPUs, summing to 6.2 min.", "HSE06 relaxation in a fixed cell for the elastic constants, 5 runs (4 atoms, 432 k-points, spin-polarised, 1 step): 3.0 to 8.0 min each on 16 vCPUs, summing to 25 min.", "r²SCAN single point for the elastic constants, 18 runs (4 atoms, spin-polarised): from 7 s to 27 s (both of those: 432 k-points) on 4 vCPUs, summing to 4.2 min.", "r²SCAN single point for the elastic constants, 10 runs (4 atoms, 19×19×19 k-mesh, spin-polarised): 9 to 36 s each on 16 vCPUs (AMD EPYC), summing to 3.6 min.", "HSE06 single point for the elastic constants, 4 runs (4 atoms, 600 k-points, spin-polarised): 6.9 to 29 min each on 16 vCPUs (Intel Xeon), summing to 64 min.", "Together these used 27 vCPU-hours."]}}